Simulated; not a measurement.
{"formula": "La2Pd4ZnSn3", "space_group": "P-4m2", "property": "orbital make-up of the electronic states", "method": {"name": "r²SCAN, with Löwdin's projections of the states", "program": "our DFT code", "known_error": "In our tests on 61 crystals, our DFT code and VASP agreed within 0.05 eV on a centre and 1 point on a share nine times in ten, but another choice of orbitals often changes a share by 10 to 60% of itself, and typically moves a centre by 0.1 eV, or by 0.3 for an early metal's d and 0.7 for a metal's p."}, "notes": ["Our DFT code projects the states on free atoms' orbitals, made orthogonal by Löwdin's method, and our own script averages over energy, so counts and shares are approximate.", "A shell's centre is the mean energy of the middle 80% of its filled states, over all its element's atoms, and its marks are the means around their 10% and 90% points. Its count includes its share of the bonds, so a formally empty shell has one too.", "In our tests against measurement (in arXiv:1505.05245 and arXiv:2007.11150), r²SCAN put the d states of Zn and Cd 1.6 to 3.2 eV too high.", "Energies are from the Fermi level, and states are counted down to −12 eV, or −17 for La 5d, Zn 3d, Sn 5s and Sn 5p. A shell may have gaps between its marks, so its centre is a mean and needn't be a level. Weight in a distant band can pull a mark far out, and the centre too.", "Densities of states are of both spins, and are converged to about 5%, except beside narrow peaks and in dips. Those at the Fermi level are averaged over about 0.1 eV, so beside a steep edge they take in its tail.", "The rest of the states lies in shells that aren't named, such as most elements' outer s, or in no orbital, as between the atoms. Most metals' empty p shells aren't projected on, so their neighbours' counts and shares take in part of that weight.", "The d shell of La is wide enough to take in part of the neighbours' states, so its weight in the filled states and at the Fermi level can be too high.", "The f shell of La is empty in the free atom, so its count is mixed in from other states, and its weight in the filled states and at the Fermi level depends much on the projection.", "These states are calculated without spin–orbit coupling, which would split Sn 5p."], "values": {"filled_shells": {"La 5d": {"electrons_per_atom": 2.1, "centre_eV": -2.15, "lower_mark_eV": -6.5, "upper_mark_eV": -0.2}, "La 4f": {"electrons_per_atom": 0.1, "centre_eV": -1.72, "lower_mark_eV": -4.6, "upper_mark_eV": -0.2}, "Pd 4d": {"electrons_per_atom": 9.3, "centre_eV": -3.29, "lower_mark_eV": -4.5, "upper_mark_eV": -2.0}, "Zn 3d": {"electrons_per_atom": 10.0, "centre_eV": -7.33, "lower_mark_eV": -7.4, "upper_mark_eV": -7.1}, "Sn 5s": {"electrons_per_atom": 1.4, "centre_eV": -7.73, "lower_mark_eV": -8.8, "upper_mark_eV": -2.7}, "Sn 5p": {"electrons_per_atom": 2.9, "centre_eV": -2.7, "lower_mark_eV": -4.9, "upper_mark_eV": -0.4}}, "states_at_the_fermi_level_per_eV_per_atom": 0.57, "mean_states_per_eV_per_atom_in_ranges_from_the_fermi_level": {"−1.5 to 0 eV": 0.56, "−0.3 to 0 eV": 0.56, "0 to 0.3 eV": 0.63, "0 to 1.5 eV": 0.47}, "shares_at_the_fermi_level_percent": {"La 5d": 33, "Sn 5p": 31, "Pd 4d": 18, "La 4f": 3, "Sn 5s": 2, "the rest": 13}, "states_at_the_fermi_level_per_eV_per_atom_of_its_element": {"La 5d": 0.94, "La 4f": 0.092, "Pd 4d": 0.26, "Zn 3d": 0.008, "Sn 5s": 0.038, "Sn 5p": 0.59}}, "structure": {"cell": {"a": 4.612, "c": 10.358}, "sites": [["La", "2g", 0, 0.5, 0.2475], ["Pd", "1a", 0, 0, 0], ["Pd", "1b", 0.5, 0.5, 0], ["Pd", "2g", 0, 0.5, 0.6184], ["Zn", "1c", 0.5, 0.5, 0.5], ["Sn", "1d", 0, 0, 0.5], ["Sn", "2g", 0, 0.5, 0.8701]], "relaxed_in": "r²SCAN", "starting_structure": "a calculated one from the Alexandria database"}, "ground_state": {"method": "r²SCAN", "program": "our DFT code", "energy_above_hull_meV_per_atom": 21, "magnetic_order": "none"}, "notes_on_the_results": {"notes": ["Within 1.5 eV of the Fermi level the density of states, per eV and atom and averaged over about 0.1 eV, is highest (0.73) at −0.80 eV. Within 1.5 eV of the Fermi level it is lowest (0.32) at −1.40 eV."]}, "run_times": {"this_property": ["Our DFT code, r²SCAN single point with density of states (10 atoms, 256 k-points, 1,372-point k-mesh for the density of states): 40 s on 16 vCPUs (AMD EPYC)."]}}